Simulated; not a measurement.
{"formula": "Ba2SnGeTe5", "space_group": "Cmc2_1", "property": "relaxed structure and formation energy", "method": {"name": "r²SCAN+rVV10", "program": "dft"}, "notes": ["A learned potential took the relaxation's first steps, and DFT finished it. No distortion of lower symmetry was looked for, except any that an order of spins or orbitals brings, so the crystal may be unstable against one.", "The values with spin–orbit coupling rest on a further run, with no atom moved. All the others leave it out.", "The hull is built from a list of measured and predicted phases of these elements, in the same method. Most of those were relaxed by a learned potential and then loosely by DFT, which in a few left the potential's cell as it was.", "The states at the Fermi level are averaged over about 0.1 eV.", "A label such as Ba1 counts that element's sites, in the structure's order.", "Our list of phases has no other structure of this formula, so none was compared."], "caution": "Some of these results are doubtful; see the notes after them.", "values": {"formation_energy_eV_per_atom": -1.032, "energy_above_hull_meV_per_atom": 25, "cohesive_energy_eV_per_atom": 3.75, "band_gap_eV": 0.0, "states_at_fermi_level_per_eV_per_atom": 0.18, "unenhanced_sommerfeld_coefficient_mJ_per_K2_per_mol_of_atoms": 0.42, "density_g_per_cm3": 5.71, "volume_Å3_per_atom": 35.64, "magnetic_order": "none", "formation_energy_with_spin_orbit_eV_per_atom": -1.028, "band_gap_with_spin_orbit_eV": 0.0, "states_at_fermi_level_with_spin_orbit_per_eV_per_atom": 0.17, "dimensions_of_bonding": 3, "is_polar": true, "nearest_neighbours_Å": {"Ge–Te": 2.6, "Sn–Te": 2.92, "Ba–Te": 3.43}, "neighbours": {"Ba1": "8 Te at 3.43 to 3.88 Å", "Ba2": "8 Te at 3.44 to 4.19 Å [1 more Te at 4.55 Å]", "Sn": "6 Te at 2.92 to 3.42 Å [SnTe₆ octahedron, uneven bonds, angles 83 to 98°]", "Ge": "4 Te (1 at 2.60, 1 at 2.62 and 2 at 2.73 Å) [GeTe₄ tetrahedron, angles 101 to 115°]", "Te1": "2 Ge at 2.73 Å (115° apart), 1 Sn at 3.42 Å and 2 Ba at 3.88 and 4.19 Å", "Te2": "2 Sn at 3.06 Å (98° apart) and 3 Ba (1 at 3.49 and 2 at 3.53 Å)", "Te3": "1 Ge at 2.62 Å, 2 Sn at 3.26 Å and 3 Ba (2 at 3.64 and 1 at 3.86 Å)", "Te4": "1 Sn at 2.92 Å and 4 Ba (2 at 3.43 and 2 at 3.44 Å)", "Te5": "1 Ge at 2.60 Å and 4 Ba (2 at 3.48 and 2 at 3.53 Å)"}, "shortest_distances_of_other_pairs_Å": {"Sn–Ge": 3.93}, "lowest_mixture_of_other_formulas": [{"formula": "Ba2Ge2Te5", "space_group": "Pna2_1", "share_of_atoms": 0.5, "formation_energy_eV_per_atom": -1.027, "structure_is_from": "the Materials Project"}, {"formula": "Ba2SnTe5", "space_group": "Pnma", "share_of_atoms": 0.222, "formation_energy_eV_per_atom": -1.176, "structure_is_from": "the Materials Project"}, {"formula": "SnTe", "space_group": "Fm-3m", "share_of_atoms": 0.167, "formation_energy_eV_per_atom": -0.283, "structure_is_from": "the Materials Project"}, {"formula": "BaTe", "space_group": "Fm-3m", "share_of_atoms": 0.111, "formation_energy_eV_per_atom": -2.114, "structure_is_from": "the Materials Project"}], "energy_above_that_mixture_meV_per_atom": 25}, "structure": {"cell": {"a": 4.604, "b": 20.095, "c": 13.869}, "sites": [["Ba", "4a", 0, 0.1217, 0], ["Ba", "4a", 0, 0.1227, 0.3594], ["Sn", "4a", 0, 0.2057, 0.6565], ["Ge", "4a", 0, 0.436, 0.2596], ["Te", "4a", 0, 0.0355, 0.6622], ["Te", "4a", 0, 0.2954, 0.0113], ["Te", "4a", 0, 0.3127, 0.3204], ["Te", "4a", 0, 0.3502, 0.6789], ["Te", "4a", 0, 0.5004, 0.4219]], "relaxed_in": "r²SCAN+rVV10", "before_relaxation": {"source": "a calculated one from the Alexandria database", "space_group": "Cmc2_1", "cell": {"a": 4.641, "b": 21.01, "c": 13.703}, "sites": [["Ba", "4a", 0, 0.1181, 0], ["Ba", "4a", 0, 0.1212, 0.3681], ["Sn", "4a", 0, 0.2125, 0.6547], ["Ge", "4a", 0, 0.4303, 0.2426], ["Te", "4a", 0, 0.0469, 0.6384], ["Te", "4a", 0, 0.2863, 0.0041], ["Te", "4a", 0, 0.314, 0.3189], ["Te", "4a", 0, 0.3521, 0.6826], ["Te", "4a", 0, 0.4967, 0.4064]]}}, "notes_on_the_results": {"notes": ["The crystal's relaxation moved far from the starting structure.", "Through its 8 Te, Ba1 shares faces with 3 Ba, edges with 3 Ba, 3 Sn and 2 Ge, and corners with 4 Ba, 3 Sn and 2 Ge. Through its 8 Te, Ba2 shares faces with 3 Ba, edges with 3 Ba, 3 Sn and 2 Ge, and corners with 4 Ba, 3 Sn and 1 Ge. Through its 6 Te, Sn shares edges with 6 Ba, 2 Sn and 2 Ge, and corners with 6 Ba. Through its 4 Te, Ge shares edges with 4 Ba and 2 Sn, and corners with 3 Ba and 2 Ge (Ge–Te–Ge 115°).", "The formation energy is relative to bcc Ba, grey Sn, diamond Ge and trigonal Te.", "No moments survive from a start with parallel spins.", "Its electrons could fill whole bands, but these overlap the next by at least 0.73 eV."], "on_the_method": {"known_error": "On compounds with a large volume per atom in our tests, it missed measured formation enthalpies by 0.06 eV per atom and volumes by 1.7% on average. Its competing phases and elements may have used any of our builds. Put on one zero, their energies agreed within 0.13 meV per atom in nine of ten, but about one magnetic run in fifty ended in another state."}}, "run_times": {"relaxation_and_ground_state": ["The learned potential PET-MAD, first guess at the structure, which DFT may not use (18 atoms): 14 s on 4 vCPUs (AMD EPYC).", "r²SCAN+rVV10 single point (18 atoms, 20 k-points, spin-polarised): 59 s on 4 vCPUs (AMD EPYC).", "r²SCAN+rVV10 single point, 2 runs (18 atoms, 81 k-points, light settings): 15 s and 28 s (spin-polarised) on 16 vCPUs (AMD EPYC).", "r²SCAN+rVV10 relaxation, 2 runs (18 atoms): 61 s (144 k-points, 6 steps) and 82 s (81 k-points, 12 steps) on 16 vCPUs (AMD EPYC).", "r²SCAN+rVV10 single point with band energies, 3 runs (18 atoms, 80 k-points): from 29 s (bands at 15 k-points) to 48 s (bands at 99 k-points) on 16 vCPUs (AMD EPYC), summing to 1.8 min.", "r²SCAN+rVV10 single point with density of states (18 atoms, 60 k-points, 480-point k-mesh for the density of states): 60 s on 16 vCPUs (AMD EPYC).", "r²SCAN+rVV10+SOC single point with density of states (18 atoms, 60 k-points, 480-point k-mesh for the density of states): 2.6 min on 16 vCPUs (AMD EPYC).", "Together these used 2.4 vCPU-hours."]}}